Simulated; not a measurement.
{"formula": "CaSc2Zn6", "space_group": "P6/mmm", "property": "plasma frequency and Fermi velocity", "method": {"name": "r²SCAN", "program": "The DFT code and BoltzTraP2 26.3.1", "known_error": "In our tests on 28 metals, its plasma frequencies missed the measured ones by 13% in the median and were mostly too high, most of all in the magnets Fe and FeSn, at 1.7 and 2.6 times the measured."}, "notes": ["BoltzTraP2 interpolated the bands from 1708 irreducible k-points. The sums over the Fermi surface are at 300 K, without spin–orbit coupling. The plasma frequency is Drude's, unscreened. All electrons are taken to have one mean free path λ, which isn't calculated. Correlations that make electrons heavier are left out."], "structure": {"cell": {"a": 7.588, "c": 3.276}, "sites": [["Ca", "1a", 0, 0, 0], ["Sc", "2c", "1/3", "2/3", 0], ["Zn", "6k", 0.3385, 0, 0.5]], "relaxed_in": "r²SCAN", "starting_structure": "a calculated one from the Alexandria database"}, "values": {"plasma_frequency_eV": 4.36, "rms_fermi_velocity_1e5_m_per_s": 5.04, "resistivity_times_mean_free_path_1e-16_ohm_m2": 14.5, "lowest_plasma_frequency_eV": 3.01, "highest_plasma_frequency_eV": 6.23, "resistivity_times_mean_free_path_along_best_axis_1e-16_ohm_m2": 8.01, "resistivity_times_mean_free_path_along_worst_axis_1e-16_ohm_m2": 24.3}, "ground_state": {"method": "r²SCAN", "program": "dft", "energy_above_hull_meV_per_atom": 40, "magnetic_order": "none"}, "notes_on_the_results": {"notes": ["The plasma frequency is 3.01 eV in the ab plane and 6.23 along c, with a root mean square of 4.36. On their own k-mesh, these sums have 0.52 states per eV and atom at the Fermi level.", "The resistivity times λ is 24.3 × 10⁻¹⁶ Ω m² in the ab plane and 8.01 along c, with a harmonic mean of 14.5."]}, "run_times": {"this_property": ["r²SCAN single point with band energies (9 atoms, 324 k-points, bands at 56 k-points): 18 s on 4 vCPUs (AMD EPYC).", "r²SCAN single point with band energies, 8 runs (9 atoms, 324 k-points): from 9 s (bands at 285 k-points) to 28 s (bands at 1,708 k-points) on 16 vCPUs (AMD EPYC), summing to 1.8 min.", "BoltzTraP2, band interpolation and Boltzmann transport, 5 runs (9 atoms, 7 bands): from 8 s (56 irreducible k-points) to 46 s (1,708 irreducible k-points) on 4 vCPUs (AMD EPYC), summing to 87 s.", "Together these used 35 vCPU-minutes."]}}